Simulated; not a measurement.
{"formula": "Ti2MoGa3", "space_group": "Cmmm", "property": "Bader charges", "method": {"name": "r²SCAN, with Bader's analysis of the density", "program": "our DFT code", "known_error": "In our tests on over 100 crystals, our DFT code's and VASP's mean charges of an element differed by 0.01 e in the median, and by about 0.3 e at most, in perchlorates, where our DFT code's match a calculation with all the electrons."}, "notes": ["Sites are numbered by element in the order of the structure's list, and are given only where an element's atoms differ by 0.05 e or more.", "A Bader charge is not an oxidation state: in a salt it's usually smaller, and in an alloy it also counts how the atoms share the space.", "Our own script averages the atoms' charges, and gives any maximum of the density on a bond between two like atoms of a non-metal or metalloid to those atoms.", "Electrons between the atoms, as in an electride, count as an atom's unless the density has a maximum there."], "caution": "The crystal's structure or ground state is in some doubt; see the notes after the results.", "structure": {"cell": {"a": 4.147, "b": 12.922, "c": 3.448}, "sites": [["Ti", "4i", 0, 0.336, 0], ["Mo", "2c", 0.5, 0, 0.5], ["Ga", "2a", 0, 0, 0], ["Ga", "4j", 0, 0.1582, 0.5]], "relaxed_in": "r²SCAN", "starting_structure": "a calculated one from the Alexandria database"}, "values": {"mean_charges_e": {"Ti": 1.17, "Mo": -0.33, "Ga": -0.67}, "charges_of_unlike_sites_e": {"Ga1": -0.3, "Ga2": -0.85}, "mean_basin_volumes_Å3": {"Ti": 11.2, "Mo": 18.1, "Ga": 17.3}}, "ground_state": {"method": "r²SCAN", "program": "our DFT code", "energy_above_hull_meV_per_atom": 45, "magnetic_order": "antiferromagnetic", "kind_of_order_is_decided_in_this_method": false}, "notes_on_the_results": {"notes": ["The remaining notes are on the crystal's structure and ground state.", "The magnetic order is undecided, since the lowest states are too close to rank with confidence. Only some starts reach its moments, and DFT often gives such a metal moments that the real one lacks, so this one's may not be real."]}, "run_times": {"this_property": ["Our DFT code, r²SCAN single point with Bader charges (12 atoms, 480 k-points, spin-polarised): 28 s on 16 vCPUs (AMD EPYC)."]}}